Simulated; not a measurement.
{"formula": "Pt2CuZn5", "space_group": "I4/mmm", "property": "Bader charges", "method": {"name": "r²SCAN, with Bader's analysis of the density", "program": "our DFT code", "known_error": "In our tests on over 100 crystals, our DFT code's and VASP's mean charges of an element differed by 0.01 e in the median, and by about 0.3 e at most, in perchlorates, where our DFT code's match a calculation with all the electrons."}, "notes": ["Sites are numbered by element in the order of the structure's list, and are given only where an element's atoms differ by 0.05 e or more.", "A Bader charge is not an oxidation state: in a salt it's usually smaller, and in an alloy it also counts how the atoms share the space.", "Our own script averages the atoms' charges, and gives any maximum of the density on a bond between two like atoms of a non-metal or metalloid to those atoms.", "Electrons between the atoms, as in an electride, count as an atom's unless the density has a maximum there.", "The values leave out spin–orbit coupling."], "structure": {"cell": {"a": 4.453, "c": 11.119}, "sites": [["Pt", "4e", 0, 0, 0.2511], ["Cu", "2a", 0, 0, 0], ["Zn", "2b", 0, 0, 0.5], ["Zn", "8g", 0, 0.5, 0.1228]], "relaxed_in": "r²SCAN", "starting_structure": "a calculated one from the Alexandria database"}, "values": {"mean_charges_e": {"Pt": -0.86, "Cu": -0.07, "Zn": 0.36}, "charges_of_unlike_sites_e": {"Zn1": 0.18, "Zn2": 0.4}, "mean_basin_volumes_Å3": {"Pt": 19.1, "Cu": 13.1, "Zn": 11.8}}, "ground_state": {"method": "r²SCAN", "program": "our DFT code", "energy_above_hull_meV_per_atom": 101, "magnetic_order": "none"}, "run_times": {"this_property": ["Our DFT code, r²SCAN single point with Bader charges (8 atoms, 864 k-points): 46 s on 4 vCPUs (Intel Xeon)."]}}